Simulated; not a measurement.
{"formula": "Fe2WO6", "space_group": "Pbcn", "property": "magnetic ground state among collinear orders", "method": {"name": "r²SCAN+U (U = 2.5 eV on Fe and 3 eV on W)", "program": "dft", "known_error": "On oxides and halides with a U in our tests, it told rightly whether a magnet has a net moment or is an antiferromagnet in 158 of 184, missed measured ordered moments by 0.3 μB on average, and gave an order to 10 of 11 that really have none. Its competing phases and elements may have used one too. Put on one zero, their energies agreed within 0.13 meV per atom in nine of ten, but about one magnetic run in fifty ended in another state."}, "notes": ["The moments are spins alone, and a site's is that within a sphere whose radius is about 0.4 of its atom's shortest bond.", "A label such as Fe1 counts that element's sites, in the structure's order.", "The values with spin–orbit coupling rest on a further run, with no atom moved and the spins started along c. All the others leave it out.", "In our tests on oxides, the gap in r²SCAN with a U missed measured ones by 0.5 eV on average, and was about as often too wide as too narrow."], "caution": "Some of these results are doubtful; see the notes after them.", "values": {"magnetic_order": "antiferromagnetic", "kind_of_order_is_decided_in_this_method": true, "net_moment_μB_per_formula_unit": 0.0, "site_moments_μB": {"Fe1": [3.96, -3.96], "Fe2": [3.92, -3.92], "W": [0.04, -0.04], "O2": [0.06, -0.06], "O3": [0.14, -0.14]}, "with_spin_orbit": {"sizes_of_spin_moments_μB": {"Fe": 3.94}}, "without_it_on_the_same_k_points": {"sizes_of_spin_moments_μB": {"Fe": 3.94}}, "list_of_orders": [{"order": "the ground state's order (spins opposed in none of the Fe1–Fe1 pairs at 3.10 Å, all of the Fe2–Fe2 pairs at 3.49 Å, all of the Fe1–Fe2 pairs at 3.66 Å and none at 5.53 Å)", "energy_meV_per_magnetic_atom": -94}, {"order": "spins opposed in all of the Fe1–Fe1 pairs at 3.10 Å, all of the Fe2–Fe2 pairs at 3.49 Å, all of the Fe1–Fe2 pairs at 3.66 Å and all at 5.53 Å", "energy_meV_per_magnetic_atom": -94}, {"order": "spins opposed in half of the Fe1–Fe1 pairs at 3.10 Å, all of the Fe2–Fe2 pairs at 3.49 Å, 3/4 of the Fe1–Fe2 pairs at 3.66 Å and 3/4 at 5.53 Å", "energy_meV_per_magnetic_atom": -89}, {"order": "parallel spins", "energy_meV_per_magnetic_atom": 0}]}, "structure": {"cell": {"a": 4.576, "b": 16.739, "c": 4.977}, "sites": [["Fe", "4c", 0, 0.0554, 0.25], ["Fe", "4c", 0, 0.7247, 0.25], ["W", "4c", 0, 0.3858, 0.25], ["O", "8d", 0.2237, 0.2975, 0.0829], ["O", "8d", 0.2269, 0.3739, 0.5689], ["O", "8d", 0.2379, 0.0412, 0.5952]], "relaxed_in": "r²SCAN+U (U = 2.5 eV on Fe and 3 eV on W)", "starting_structure": "a measured one from the Crystallography Open Database"}, "ground_state": {"method": "r²SCAN+U", "program": "dft", "energy_above_hull_meV_per_atom": 10}, "notes_on_the_results": {"notes": ["By their coarse meshes of k-points, the list's energies can be several meV off.", "Spins are parallel out to 3.10 Å, and opposed in all of the Fe2–Fe2 pairs at 3.49 Å and in all of the Fe1–Fe2 pairs at 3.64 Å. The spins form alternating (100) layers, 2.3 Å apart.", "This is the lowest state found from 51 collinear starts. The list's distances and energies, per Fe, are from rougher runs with fewer k-points, on the structure relaxed from parallel spins. With the two compared states relaxed and with the full k-points, this state lies 97 meV per Fe below parallel spins. The list leaves out further states, from −88 up."]}}